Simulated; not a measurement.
{"subject": "Diffusion of one Al adatom on Al(111) with Pd in a quarter of its top layer", "series": ["Adatoms on Al(111) with Pd in a quarter of its top layer, in which the adatom changes", "Al adatoms on Al(111), with a solute in a quarter of its top layer, in which the solute changes"], "substrate": "The cell has Al₆₀Pd₄ and one adatom, in 11.28 × 11.28 Å at 60°, and is 22.4 Å high. It was cut from the fcc crystal (a = 3.990 Å in r²SCAN+rVV10), with close-packed rows along x, and its lowest 32 atoms are held. The added element's arrangement is a chosen model, p(2×2), and wasn't compared with others, such as mixed, clustered or misfitted ones. The clean slab was relaxed in each semilocal method, also from one random shake, which found nothing lower by over 0.02 eV. No other reconstruction was tried, whatever the real face does.", "method": {"r²SCAN+rVV10": "Plane-wave PAW in the DFT code, with a cutoff of 450 eV (the middle of a smooth one), 3 × 3 k-points centred on Γ, Gaussian smearing of 0.15 eV extrapolated to zero, and a dipole correction. Sites and saddles were run without spin, unless a test of each found a lower magnetic state. Each site and saddle is converged to 0.03 eV/Å on DFT's own forces, and each saddle's DFT curvature along its path is negative or nearly zero, unless a doubt says otherwise. Forces had an SCF tolerance of 1e-6 eV an atom, which is looser than the default. Each energy had the default, and the program's search for lower electronic states.", "PBEsol": "Converged in the same way at its own lattice constant (+0.6%), with a cutoff of 420 eV. r²SCAN+rVV10's points didn't give its barriers, so it had a search of its own, from those paths.", "RPBE": "Converged in the same way at its own lattice constant (+1.9%), with a cutoff of 420 eV. Its points began at r²SCAN+rVV10's, and it had no search of its own for other sites or paths.", "search": "The learned potential PET-MAD-S v1.6.0, corrected to this case's 27 r²SCAN+rVV10 points, proposed the structures. From 9 unlike places it found 3 sites and traced 10 paths between sites, and 2 exchanges with one surface atom, of which DFT followed the lowest if it came within about 0.6 eV of the hops. Every energy here is DFT's, but which sites a saddle joins, and the stability of each point in other directions, rest on that corrected potential.", "left_out": "The energies have no zero-point or thermal part, and no spin–orbit coupling. The cell is neutral, and the surface has no defects but those named."}, "known_errors": ["No measurement on a strained, capped, alloyed or partly covered metal was compared. Against 87 measured barriers on flat faces, mostly of metals, r²SCAN+rVV10's median error is 26% (0.08 eV), more often too high than too low, which misses our mark of 20%. Between cases that share an adatom or a substrate and differ by over 0.1 eV, it has the right order in 169 of 186 pairs, with a mean error of 47% of the mean difference. The measurements have errors too, and those of different laboratories sometimes differ severalfold. On the 67 that all three have, the median errors are 25% in r²SCAN+rVV10, 26% in PBEsol and 19% in RPBE.", "Against 26 measured adsorption energies of metal atoms, nearly all on metals, r²SCAN+rVV10's median error is 26% (0.53 eV; always guessing the measured median gives 15%), and it binds too strongly in 21. That misses our mark of 10%.", "A harder search from other starts, begun on another potential, was made for 24 random cases of this sort. It changed none of 31 barriers by over 0.03 eV, and 2 more had a value in only one of the searches. Rearranged structures are only met by chance, and it met one over 0.1 eV below the usual search's lowest in 1 of those cases. In one its lowest site was 1.6 eV (20%) higher.", "In 15 random cases on flat metals, two more layers with a finer k-mesh and more vacuum changed barriers by a mean of 0.01 eV (2% of their mean size) and at most 0.03 eV, and adsorption energies by a mean of 0.04 eV (1% or less of their mean size) and at most 0.14 eV. In 1 case the larger cell gave no barrier. In one more the two cells' lowest sites were unlike structures, 2.8 eV apart.", "In 11 random cases on flat metals, a wider cell changed barriers by a mean of 0.01 eV (3% of their mean size) and at most 0.07 eV, and adsorption energies by a mean of 0.04 eV (1% of their mean size) and at most 0.11 eV. In one more the two cells' lowest sites were unlike structures, 1.1 eV apart."], "meanings": "An adsorption energy is from the clean slab and the free atom, and is negative where the atom binds. A barrier for hopping is the highest saddle on the lowest route that was found from the adatom's lowest site to a copy of it, less that site's energy. A structure counts as rearranged, and not as a site, if an atom of the slab has left its place, or if the adatom lies over 2 Å below where it would touch the slab from above (by covalent radii). In an exchange the adatom takes a surface atom's place, and that atom becomes the adatom. Its barrier also counts from the lowest site.", "doubts": ["Some of these results are doubtful; see the notes after them."], "energies_eV": {"barrier for hopping, in the easiest direction": {"r²SCAN+rVV10": 0.531, "PBEsol": 0.779, "RPBE": 0.513}, "barrier for exchange with a surface atom": {"r²SCAN+rVV10": 0.415, "PBEsol": 0.288, "RPBE": 0.341}, "adsorption energy": {"r²SCAN+rVV10": -3.098, "PBEsol": -3.569, "RPBE": -2.823}}, "agreement_between_methods": ["The barrier for hopping spans 0.266 eV among these 3 methods, or 44% of their mean size.", "The adsorption energy spans 0.746 eV among these 3 methods, or 24% of their mean size.", "Of the easiest hop and exchange, exchange is lower in r²SCAN+rVV10, PBEsol and RPBE.", "They agree on the sign of each energy that more than one of them gives."], "rates_per_second": {"about": "At 25, 100, 250 and 400 °C, for crossing one copy of that saddle from the site that its barrier counts from, by transition-state theory with no tunnelling or recrossing. Every method takes r²SCAN+rVV10's prefactors, which treat the adatom alone, on a held slab, as a quantum harmonic oscillator. The prefactors haven't been checked against measurements, and an error of 0.1 eV in a barrier changes a rate 49-fold at 25 °C and 5.6-fold at 400 °C.", "hopping, in the easiest direction": {"prefactor": "8.2e12, 8.1e12, 7.9e12, 7.8e12 (from vibrations of 6.0, 6.1 and 7.9 THz at the site, and 5.7 and 6.6 THz across the saddle)", "r²SCAN+rVV10": "8.7e3, 5.4e5, 6.1e7, 8.3e8", "PBEsol": "5.6e-1, 2.4e2, 2.5e5, 1.2e7", "RPBE": "1.8e4, 9.5e5, 9.0e7, 1.1e9", "fastest_over_slowest": "3.1e4, 3.9e3, 3.7e2, 98"}, "exchange with a surface atom": {"prefactor": "8.2e12, 8.1e12, 7.9e12, 7.8e12 (assumed to be that for hopping in the easiest direction, so these rates may be tenfold off or more)", "r²SCAN+rVV10": "8.0e5, 2.0e7, 7.9e8, 6.1e9", "PBEsol": "1.1e8, 1.0e9, 1.3e10, 5.5e10", "RPBE": "1.4e7, 2.0e8, 4.1e9, 2.2e10", "fastest_over_slowest": "1.4e2, 52, 17, 8.9"}}, "routes_in_r²SCAN+rVV10": {"barrier for hopping, in the easiest direction": "Routes of this height span the whole plane. On the corrected potential one of them has 3 moves, of 2.2, 2.2 and 2.0 Å, and advances by (-5.6, 0.0) Å.", "barrier for exchange with a surface atom": "On the corrected potential the Al atom that is pushed out ends 3.6 Å from where the adatom was."}, "sites_and_saddles_in_r²SCAN+rVV10": {"lowest site": {"place": "0.5 Å from an hcp hollow (above an atom of the second layer)", "nearest_neighbours_A": "1 Pd at 2.44, 1 Al at 2.56, 1 Al at 2.58", "height_over_the_clean_slab's_outermost_atom_A": 1.4, "most_displaced_atom_of_the_slab": "Pd, by 0.67 Å", "adatom's_Hirshfeld_moment_muB": 0.0, "change_in_the_work_function_eV": 0.02, "atoms_around_the_adatom_A": "Al 0.00 0.00 0.00; Pd 0.07 -1.84 -1.61; Al 1.58 1.67 -1.12; Al -1.61 1.68 -1.10; Al -2.44 -1.04 -1.29; Al 2.61 -1.05 -1.34; Al -0.01 0.44 -3.10"}, "saddle of the hop": {"energy_over_the_lowest_site_eV": 0.531, "place": "a bridge", "nearest_neighbours_A": "2 Al at 2.58, 1 Al at 3.07, 1 Pd at 3.27", "height_over_the_clean_slab's_outermost_atom_A": 2.04, "most_displaced_atom_of_the_slab": "Al, by 0.18 Å", "adatom's_Hirshfeld_moment_muB": 0.0, "change_in_the_work_function_eV": 0.08, "adatom's_rough_share_of_the_motion_along_the_path": 0.93, "atoms_around_the_adatom_A": "Al 0.00 0.00 0.00; Al -1.60 0.09 -2.02; Al 1.60 0.08 -2.02; Al 0.00 2.41 -1.91; Pd 0.00 -2.39 -2.22; Al -2.87 -2.39 -2.04; Al 2.87 -2.39 -2.04"}, "saddle of the exchange": {"energy_over_the_lowest_site_eV": 0.415, "nearest_neighbours_A": "1 Pd at 2.43, 1 Al at 2.52, 1 Al at 2.68", "height_over_the_clean_slab's_outermost_atom_A": 1.22, "most_displaced_atom_of_the_slab": "Al, by 1.72 Å, with its neighbours 1 Pd at 2.43, 1 Al at 2.52, 1 Al at 2.58 Å", "adatom's_Hirshfeld_moment_muB": 0.0, "change_in_the_work_function_eV": -0.04, "adatom's_rough_share_of_the_motion_along_the_path": 0.38, "atoms_around_the_adatom_A": "Al 0.00 0.00 0.00; Pd 1.34 1.44 -1.43; Al -1.54 -1.98 -0.19; Al -2.04 1.33 -1.11; Al 2.24 -1.13 -1.20; Al -0.42 0.40 -3.23; Al 0.83 -3.51 -1.21; Al -0.43 3.67 -1.22; Al -3.71 -0.92 -1.11; Al 0.95 -1.99 -3.52; Al -1.84 -1.99 -3.19"}, "other site 1": {"energy_over_the_lowest_site_eV": 0.489, "place": "an fcc hollow (above no atom of the second layer)", "nearest_neighbours_A": "3 Al at 2.66", "height_over_the_clean_slab's_outermost_atom_A": 2.12, "most_displaced_atom_of_the_slab": "Pd, by 0.13 Å", "adatom's_Hirshfeld_moment_muB": 0.0, "change_in_the_work_function_eV": 0.1, "atoms_around_the_adatom_A": "Al 0.00 0.00 0.00; Al -0.01 1.69 -2.05; Al 1.46 -0.85 -2.05; Al -1.47 -0.85 -2.05; Pd 2.92 1.68 -2.37; Pd 0.00 -3.38 -2.37; Pd -2.93 1.69 -2.37"}}, "in_the_other_searches": {"PBEsol": {"lowest site": {"place": "0.4 Å from an hcp hollow (above an atom of the second layer)", "nearest_neighbours_A": "1 Pd at 2.46, 1 Al at 2.56, 1 Al at 2.60", "size_of_the_adatom's_moment_muB": 0.0}, "saddle of the easiest hop": {"place": "a bridge", "nearest_neighbours_A": "2 Al at 2.57, 1 Al at 2.98", "size_of_the_adatom's_moment_muB": 0.0}}}, "clean_surface": {"work_function_eV": {"r²SCAN+rVV10": 4.14, "PBEsol": 4.11, "RPBE": 3.97}, "top_layer's_d_band_centre_from_the_Fermi_level_eV": {"r²SCAN+rVV10": {"Pd": -3.28}}}, "free_atom": {"moment_muB": {"r²SCAN+rVV10": 1.0, "PBEsol": 1.0, "RPBE": 1.0}}, "notes_on_the_results": {"doubts": ["The separate search in PBEsol gave a lower barrier for exchange with a surface atom. Its saddle isn't quite r²SCAN+rVV10's, so the difference may be a missed path's, and not the functional's."]}, "run_times": ["r²SCAN+rVV10 relaxation of a bulk metal in the DFT code (1 atoms): 7 s on 8 vCPUs (AMD EPYC).", "r²SCAN+rVV10 relaxation of a clean slab (64 atoms): 115 s on 16 vCPUs (AMD EPYC).", "search for sites and paths on the learned potential PET-MAD-S v1.6.0 (65 atoms): 356 s on 8 vCPUs (Intel Xeon).", "r²SCAN+rVV10 single points that steer the search in the DFT code, 4 runs (65 atoms): 8 to 14 s each on one H100.", "search for sites and paths on the learned potential PET-MAD-S v1.6.0, corrected to the DFT points so far, 7 runs (65 atoms): 433 to 1,070 s each on 8 vCPUs (AMD EPYC, Intel Xeon).", "r²SCAN+rVV10 points that settle a minimum, and its search for lower states, in the DFT code, 2 runs (65 atoms): 32 to 33 s each on one H100.", "r²SCAN+rVV10 points that settle a saddle, and its search for lower states, in the DFT code, 3 runs (65 atoms): 31 to 39 s each on one H100.", "r²SCAN+rVV10 single point of a clean slab, with the search for lower states, in the DFT code (64 atoms): 16 s on one H100.", "r²SCAN+rVV10 states of a free atom in the DFT code (1 atoms): 222 s on 8 vCPUs (AMD EPYC).", "r²SCAN+rVV10 single points for the adatom's vibrations in the DFT code, 2 runs (65 atoms): 15 to 18 s each on one H100.", "PBEsol relaxation of a bulk metal in the DFT code (1 atoms): 5 s on 8 vCPUs (AMD EPYC).", "PBEsol relaxation of a clean slab, 2 runs (64 atoms): 8 to 15 s each on one H100.", "PBEsol single point of a clean slab, with the search for lower states, in the DFT code (64 atoms): 16 s on one H100.", "PBEsol states of a free atom in the DFT code (1 atoms): 65 s on 8 vCPUs (AMD EPYC).", "PBEsol points that settle a minimum, and its search for lower states, in the DFT code, 3 runs (65 atoms): 27 to 28 s each on one H100.", "PBEsol points that settle a saddle, and its search for lower states, in the DFT code, 3 runs (65 atoms): 24 to 39 s each on one H100.", "PBEsol single points that steer the search in the DFT code, 4 runs (65 atoms): 9 to 13 s each on one H100.", "search for sites and paths on the learned potential PET-MAD-S v1.6.0, corrected to the DFT points so far (65 atoms): 608 s on 16 vCPUs (AMD EPYC).", "RPBE relaxation of a bulk metal in the DFT code (1 atoms): 6 s on 8 vCPUs (AMD EPYC).", "RPBE relaxation of a clean slab, 2 runs (64 atoms): 11 to 14 s each on one H100.", "RPBE single point of a clean slab, with the search for lower states, in the DFT code (64 atoms): 15 s on one H100.", "RPBE states of a free atom in the DFT code (1 atoms): 41 s on 8 vCPUs (AMD EPYC).", "RPBE points that settle a minimum, and its search for lower states, in the DFT code (65 atoms): 30 s on one H100.", "RPBE points that settle a saddle, and its search for lower states, in the DFT code, 2 runs (65 atoms): 40 to 42 s each on one H100."]}